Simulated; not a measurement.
{"formula": "MgZr2", "space_group": "I4/mmm", "property": "orbital make-up of the electronic states", "method": {"name": "r²SCAN, with Löwdin's projections of the states", "program": "our DFT code", "known_error": "In our tests on 61 crystals, our DFT code and VASP agreed within 0.05 eV on a centre and 1 point on a share nine times in ten, but another choice of orbitals often changes a share by 10 to 60% of itself, and typically moves a centre by 0.1 eV, or by 0.3 for an early metal's d and 0.7 for a metal's p."}, "notes": ["Our DFT code projects the states on free atoms' orbitals, made orthogonal by Löwdin's method, and our own script averages over energy, so counts and shares are approximate.", "A shell's centre is the mean energy of the middle 80% of its filled states, over all its element's atoms, and its marks are the means around their 10% and 90% points. Its count includes its share of the bonds, so a formally empty shell has one too.", "Energies are from the Fermi level, and states are counted down to −17 eV. A shell may have gaps between its marks, so its centre is a mean and needn't be a level. Weight in a distant band can pull a mark far out, and the centre too.", "Densities of states are of both spins, and are converged to about 5%, except beside narrow peaks and in dips. Those at the Fermi level are averaged over about 0.1 eV, so beside a steep edge they take in its tail.", "The rest of the states lies in shells that aren't named, such as most elements' outer s, or in no orbital, as between the atoms. Most metals' empty p shells aren't projected on, so their neighbours' counts and shares take in part of that weight."], "caution": "The crystal's structure or ground state is in some doubt; see the notes after the results.", "structure": {"cell": {"a": 3.078, "c": 14.725}, "sites": [["Mg", "2a", 0, 0, 0], ["Zr", "4e", 0, 0, 0.3261]], "relaxed_in": "r²SCAN", "starting_structure": "a calculated one from the Alexandria database"}, "values": {"filled_shells": {"Zr 4d": {"electrons_per_atom": 3.2, "centre_eV": -1.38, "lower_mark_eV": -2.6, "upper_mark_eV": -0.4}}, "states_at_the_fermi_level_per_eV_per_atom": 0.77, "mean_states_per_eV_per_atom_in_ranges_from_the_fermi_level": {"−1.5 to 0 eV": 1.0, "−0.3 to 0 eV": 0.75, "0 to 0.3 eV": 0.67, "0 to 1.5 eV": 0.87}, "shares_at_the_fermi_level_percent": {"Zr 4d": 73, "the rest": 27}, "states_at_the_fermi_level_per_eV_per_atom_of_its_element": {"Zr 4d": 0.84}}, "ground_state": {"method": "r²SCAN", "program": "our DFT code", "energy_above_hull_meV_per_atom": 13, "magnetic_order": "none"}, "notes_on_the_results": {"notes": ["Within 1.5 eV of the Fermi level the density of states, per eV and atom and averaged over about 0.1 eV, is highest (1.36) at +1.00 eV. Within 1.5 eV of the Fermi level it is lowest (0.64) at +0.15 eV.", "The remaining notes are on the crystal's structure and ground state.", "Learned potentials relaxed some other structures of this formula and put them higher, and DFT didn't calculate them, so one may still be lower."]}, "run_times": {"this_property": ["Our DFT code, r²SCAN single point with density of states (3 atoms, 12×12×12 k-mesh, 22×22×22 k-mesh for the density of states): 23 s on 4 vCPUs (AMD EPYC)."]}}